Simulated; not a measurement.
{"reaction": "[MoCl₃(OH)(H₂O)₂] + e⁻ ⇌ [MoCl₃(OH)(H₂O)₂]⁻", "what": "Reduction of Mo(IV) with 3 × chloride, at a net charge of 0, to Mo(III), with no proton", "ligand": {"name": "chloride", "as_a_neutral_molecule": "HCl", "SMILES_without_its_movable_protons,_and_with_its_donors_numbered": "[Cl-:1]"}, "about": "An equilibrium in water at 25 °C and infinite dilution, of the sort that decides what wet etches, cleans and polishes dissolve and keep in solution. A complex here has one central atom, and is given in its lowest form found, with whatever number of bound waters that has. Ions and ligands are crossed to fill series, so many of these species would really precipitate, polymerise or react further, or form too slowly to be seen, and none of that is considered.", "series": ["Reduction of M(IV) with 3 × chloride, at a net charge of 0, to M(III), with no proton", "Reduction of Mo(IV) with 3 × L, at a net charge of 0, to Mo(III), with no proton", "Reduction of Mo(IV) with n × chloride, at a net charge of 0, to Mo(III), with no proton", "Reduction of Mo(IV) with 3 × chloride, at a net charge of q, to Mo(III), with no proton"], "method": {"solvent": "There are two models of the water, both inside a continuum. The fuller one gives each solute 12 explicit outer waters, beyond any that are bound to its centre. The other has no outer waters. The continuum has no hydrogen bonds, and hydrates small or highly charged ions too weakly, so without outer waters a reaction that neutralises charge is often too favourable by many powers of ten.", "structures": "The learned potential OrbMol-v2, with a cheap continuum and corrections from DFT, searched the number of bound waters, the donors, the protons' places, the shape and the conformation. The lowest forms were then relaxed in B3LYP-D4 by PySCF, in C-PCM water with SMD's radii, with def2-SVP on H to F, def2-TZVP on heavier atoms (less the main groups' f functions), and diffuse functions on N, chalcogens and halogens. They were ranked by their free energy in ωB97M-V, the main method, less 8 kJ/mol for each bound water, which is our estimate of its gain from outer waters. The lowest was given outer waters, as were any close second and any likely form with one or two more bound waters, which may last only among outer ones. The lowest of those was then taken, by that method and the potential's vibrations, or by DFT's own where those were in doubt. It's used in every method. The model with no outer waters uses the form from which that cluster was begun, which needn't be its own lowest. Except under its clusters, a species is described below as it is with no outer waters.", "outer_waters": "The learned potential searched about 250 arrangements of the outer waters on that form, and B3LYP-D4 relaxed the whole of the likeliest cluster in which the solute keeps its protons and ligands. Its vibrations are from one-sided differences of DFT's forces, less the potential's estimate of their anharmonic error. A solute X has the chemical potential of X(H₂O)₁₂, less that of (H₂O)₁₂ at a twelfth of the liquid's concentration. One minimum so stands for the liquid's many arrangements. Bound waters may come off as it relaxes, which leaves more than 12 outer ones, and those further ones are subtracted at water's own chemical potential. The solute's conformation isn't searched again among the waters, so it may keep an inner hydrogen bond that they would really open. A free ligand, or an ion with only water's ligands, usually has the mean of two or three independent searches. Any CCSD(T) value with outer waters is ωB97M-V's, plus what CCSD(T) changes in the reaction without them, in which each proton is for this counted as H₃O⁺ less H₂O. There is none if a species has another form among the waters.", "free_energies": "All methods share the terms for nuclear motion: a rigid rotor with B3LYP-D4's unscaled harmonic vibrations, from differences of its forces, with Grimme's free-rotor entropy for modes under about 100 cm⁻¹. Small imaginary wavenumbers, which waters' nearly free turns often give, count as real. The terms include the spin's multiplicity and the symmetry number, which for a complex and its clusters is that of its donors on the nearest ideal polyhedron, halved if it's chiral and its ligand isn't. A linear complex has the whole molecule's, if that is larger. Other forms, conformers and orbital degeneracy aren't counted. Solutes are at 1 mol/L, and water is the pure liquid.", "stand_ins": "So it searched again, with a closed-shell element standing in for the centre, for the outer waters of [MoCl₃(OH)(H₂O)₂], and for the forms and outer waters of [MoCl₃(OH)(H₂O)₂]⁻. DFT relaxed both results with the real element, and the second was taken if it was clearly lower or a new form.", "energies": "Final energies are single points by PySCF, in the def2-TZVPD basis with density fitting, in SMD's continuum of water at 25 °C, with SMD18's radii for Br and I and at least 2 Å for each metal. Elements past Kr have def2's scalar-relativistic core potentials, and there is no other relativity, no spin–orbit coupling and no counterpoise correction. The second continuum is C-PCM, with 1.2 times the van der Waals radii (1.32 Å for H, and at least 2.4 Å for metals) and no surface tensions. The values in a vacuum are on the same structures. There most ions with two or more negative charges don't bind their last electrons, which only the basis holds in. Open shells are unrestricted. Several fillings of the centre's open shell were tried where its levels lie close.", "water": "With outer waters, a water molecule's chemical potential is the step from (H₂O)₁₂ to (H₂O)₁₃, by the means of about 16 searches of each. Without them, it's that of one molecule in the continuum, at 55.34 mol/L.", "protons": "With outer waters, the proton's chemical potential is calculated, as the step from (H₂O)₁₂ to H⁺(H₂O)₁₂. Without them it isn't calculated: its hydration free energy is −1112.5 kJ/mol, which Tissandier and colleagues derived from measurements (as given by Kelly, Cramer and Truhlar, J. Phys. Chem. B 111, 408).", "electrons": "The electron is at the standard hydrogen electrode, with H₂ gas at 1 bar calculated in the same method.", "properties": "Charges, spins and Wiberg's bond orders are of ωB97M-V's orbitals in SMD, in intrinsic atomic orbitals that are built on the free atoms' Hartree–Fock orbitals. The frontier levels are that calculation's too, where the lowest empty one is often a diffuse state, and the dipole is about the centre of mass.", "tests": "Of 464 species that were searched again with twice the starts, 13 came out over 14 kJ/mol lower with outer waters, which is 2.5 powers of ten in a constant, and 13 as much higher. The largest fall was 25 kJ/mol. Of 925 searches of outer waters on ions that had several, 1 ended over 25 kJ/mol above their middle one, or the lower of two. Such a stray is left out, but wouldn't be noticed in a complex with a ligand, which nearly always has only one. In 189 reactions with no outer waters, ωB97M-V/def2-QZVPPD was 2.9 kJ/mol from the main method on average (4.2% of their free energies' mean size). In 189 reactions with no outer waters, ωB97M-V by Psi4 was 0.9 kJ/mol from the main method on average (1.3% of their free energies' mean size).", "runs": "The runs below include those on rival forms, whose warnings needn't apply to the forms that are used."}, "results": [{"model": "with 12 outer waters", "equation": "[MoCl₃(OH)(H₂O)₂] + e⁻ ⇌ [MoCl₃(OH)(H₂O)₂]⁻", "known_error": "Against 76 potentials that were measured, or follow from measured constants, ωB97M-V's values with 12 outer waters were 0.20 V off on average (34% of their mean size), with a mean error of +0.12. The other methods' average misses were: PBE0-D3(BJ) 0.19, r²SCAN-D4 0.31, CCSD(T) 0.08 (on 12). Between like-charged cases that differ only in the ion or the ligand, the 104 changes were off by 35% of their measured mean size, and 96% of the 83 of 0.2 V or more had the right sign. Within one oxidation state, the 46 changes were off by 14% of their measured mean size, and 100% of the 35 of 0.2 V or more had the right sign. The check of ωB97M-V, whose marks were 0.3 V, 50% and 85%, was passed. For the 5 with this case's charges, the mean error was +0.05, with a standard deviation of 0.33. For the 6 with this ligand, the mean error was +0.02, with a standard deviation of 0.19. Too few have this ion to give an error for those.", "scatter": "Independent searches of one solute's outer waters scatter by about 6 kJ/mol, which here is a standard deviation of about 0.08 in the value.", "standard potential against the hydrogen electrode, in V": {"ωB97M-V": 0.33, "PBE0-D3(BJ)": 0.23, "r²SCAN-D4": -0.02}, "agreement": "The 3 methods differ in sign, and span 0.35, or 106% of ωB97M-V's value. They share the structures and the model of the water, whose errors aren't in that spread."}, {"model": "with no outer waters", "equation": "[MoCl₃(OH)(H₂O)₂] + e⁻ ⇌ [MoCl₃(OH)(H₂O)₂]⁻", "known_error": "Against 76 potentials that were measured, or follow from measured constants, ωB97M-V's values with no outer waters were 0.47 V off on average (83% of their mean size), with a mean error of +0.43. The other methods' average misses were: PBE0-D3(BJ) 0.36, r²SCAN-D4 0.27, LC-ωPBE-D3(BJ) 0.44, CCSD(T) 0.29 (on 12). Between like-charged cases that differ only in the ion or the ligand, the 104 changes were off by 29% of their measured mean size, and 99% of the 83 of 0.2 V or more had the right sign. Within one oxidation state, the 46 changes were off by 18% of their measured mean size, and 100% of the 35 of 0.2 V or more had the right sign. The check of ωB97M-V, whose marks were 0.3 V, 50% and 85%, was missed. For the 5 with this case's charges, the mean error was +0.32, with a standard deviation of 0.23. For the 6 with this ligand, the mean error was +0.51, with a standard deviation of 0.38. Too few have this ion to give an error for those.", "standard potential against the hydrogen electrode, in V": {"ωB97M-V": 0.29, "PBE0-D3(BJ)": -0.02, "r²SCAN-D4": -0.22, "LC-ωPBE-D3(BJ)": 0.18}, "agreement": "The 4 methods differ in sign, and span 0.51, or 176% of ωB97M-V's value. They share the structures and the model of the water, whose errors aren't in that spread.", "in_another_continuum": {"ωB97M-V in C-PCM": 0.41}}], "free_energy's_parts_kJ_per_mol, with H₂ as the reductant": {"ωB97M-V energy in a vacuum": 1306.7, "ωB97M-V SMD solvation": -199.6, "the protons' cited hydration": -1112.5, "B3LYP-D4 nuclear motion, with spin and symmetry": -23.0, "total with no outer waters": -28.4, "ωB97M-V change to the model with outer waters": -3.3, "total with 12 outer waters": -31.7}, "species": [{"species": "[MoCl₃(OH)(H₂O)₂]", "spin": "triplet", "spins_tried": ["triplet", "singlet"], "ωB97M-V_⟨S²⟩": 2.014, "coordination_number": 6, "shape": "octahedral", "opposite_each_other": ["Cl and Cl", "Cl and H₂O", "H₂O and OH"], "bonds_to_the_centre": [{"donor": "Cl", "B3LYP-D4_lengths_Å": [2.365, 2.368, 2.38], "ωB97M-V_bond_orders": [0.71, 0.7, 0.7]}, {"donor": "OH", "B3LYP-D4_lengths_Å": [1.874], "ωB97M-V_bond_orders": [1.05]}, {"donor": "H₂O", "B3LYP-D4_lengths_Å": [2.206, 2.289], "ωB97M-V_bond_orders": [0.28, 0.24]}], "ωB97M-V_charges_e": {"Mo": 1.41, "Cl, on average": -0.49, "H₂O, on average": 0.17, "OH": -0.28}, "ωB97M-V_spin_on_the_centre": 1.86, "most_positive_proton": {"on": "O", "ωB97M-V_charge_e": 0.443, "B3LYP-D4_bond_length_Å": 0.973}, "ωB97M-V_levels_eV": {"highest filled": -9.069, "lowest empty": -1.25}, "ωB97M-V_dipole_D": 13.94, "ωB97M-V_SMD_solvation_energy_kJ_per_mol": -130.2, "B3LYP-D4_zero_point_energy_kJ_per_mol": 173.3, "symmetry_number": 1, "searched": {"relaxations by the learned potential": 352, "constitutions ranked by DFT": 18, "forms that DFT began to relax": 18}, "other_forms": [{"form": "[MoCl₃(OH)(H₂O)₂]", "spin": "singlet", "shape": "octahedral", "donors": {"Cl": 3, "OH": 1, "H₂O": 2}, "free_energy_above_it_with_no_outer_waters_kJ_per_mol": {"ωB97M-V": 68.4, "PBE0-D3(BJ)": 87.7, "r²SCAN-D4": 98.9, "LC-ωPBE-D3(BJ)": 84.9}}], "B3LYP-D4_harmonic_wavenumbers_cm⁻¹": "22i 76 97 108 120 141 151 161 175 203 220 278 306 329 333 353 407 412 426 632 649 676 809 1579 1586 3686 3714 3735 3788 3809", "B3LYP-D4_atoms_Å": "Mo 0.000 0.000 0.000; Cl 1.273 0.096 -2.008; Cl -0.801 -2.193 -0.398; Cl -0.118 2.349 0.253; O -1.165 -0.090 1.872; O -1.893 0.464 -1.200; O 1.540 -0.376 0.998; H 1.419 -0.472 1.962; H -2.407 1.250 -0.948; H -2.539 -0.253 -1.321; H -1.806 -0.815 1.976; H -1.619 0.720 2.165", "its_clusters_with_outer_waters": [{"hydrogen_bonds_given_to_the_outer_waters": 5, "hydrogen_bonds_taken_from_them": 3, "ωB97M-V_charge_on_them_e": 0.35, "B3LYP-D4_bonds_to_the_centre_Å": {"Cl": [2.359, 2.432, 2.458], "OH": [1.877], "H₂O": [2.138, 2.142]}, "ωB97M-V_chemical_potential_less_that_with_no_outer_waters_kJ_per_mol": -26.7}], "the_first_cluster's_B3LYP-D4_atoms_Å": "Mo 0.000 0.000 0.000; Cl 0.106 0.368 -2.328; Cl -1.390 -1.973 -0.300; Cl 1.317 2.028 0.438; O -0.432 -0.163 2.088; O -1.746 1.239 0.068; O 1.559 -1.019 0.236; H 1.510 -2.013 0.379; H -1.653 2.236 0.141; H -2.536 1.013 0.633; H -1.306 -0.602 2.318; H -0.378 0.701 2.607; O 2.372 1.261 4.323; H 2.664 0.652 3.600; H 1.507 1.608 4.033; O -2.699 -1.430 2.638; H -2.690 -2.067 1.904; H -2.564 -1.957 3.473; O -2.698 3.120 2.938; H -3.261 3.581 3.577; H -3.209 2.335 2.624; O 1.615 -3.625 0.745; H 0.716 -3.963 0.878; H 2.014 -3.582 1.649; O -2.050 -2.728 4.898; H -2.147 -3.692 4.860; H -1.086 -2.554 4.748; O -0.167 2.169 3.254; H -1.073 2.568 3.277; H 0.262 2.569 2.474; O 2.709 -3.140 3.201; H 1.911 -2.822 3.698; H 3.152 -3.782 3.775; O 0.507 -1.998 4.283; H 0.331 -1.371 3.556; H 0.861 -1.444 5.029; O 3.293 -0.482 2.390; H 3.256 -1.395 2.744; H 2.723 -0.527 1.593; O -1.715 3.858 0.456; H -0.807 4.186 0.545; H -2.059 3.796 1.377; O -3.772 0.881 1.776; H -3.555 0.014 2.196; H -4.686 0.815 1.460; O 1.614 -0.490 6.244; H 0.973 -0.050 6.823; H 1.924 0.215 5.615"}, {"species": "[MoCl₃(OH)(H₂O)₂]⁻", "spin": "quartet", "spins_tried": ["quartet"], "ωB97M-V_⟨S²⟩": 3.763, "coordination_number": 6, "shape": "octahedral", "opposite_each_other": ["Cl and Cl", "Cl and H₂O", "H₂O and OH"], "bonds_to_the_centre": [{"donor": "Cl", "B3LYP-D4_lengths_Å": [2.447, 2.467, 2.474], "ωB97M-V_bond_orders": [0.58, 0.51, 0.51]}, {"donor": "OH", "B3LYP-D4_lengths_Å": [2.03], "ωB97M-V_bond_orders": [0.65]}, {"donor": "H₂O", "B3LYP-D4_lengths_Å": [2.241, 2.268], "ωB97M-V_bond_orders": [0.26, 0.24]}], "ωB97M-V_charges_e": {"Mo": 1.21, "Cl, on average": -0.64, "H₂O, on average": 0.15, "OH": -0.59}, "ωB97M-V_spin_on_the_centre": 2.81, "most_positive_proton": {"on": "O", "ωB97M-V_charge_e": 0.433, "B3LYP-D4_bond_length_Å": 0.972}, "ωB97M-V_levels_eV": {"highest filled": -7.563, "lowest empty": 0.572}, "ωB97M-V_dipole_D": 14.35, "ωB97M-V_SMD_solvation_energy_kJ_per_mol": -329.7, "B3LYP-D4_zero_point_energy_kJ_per_mol": 169.5, "symmetry_number": 1, "searched": {"relaxations by the learned potential": 352, "constitutions ranked by DFT": 13, "forms that DFT began to relax": 19}, "B3LYP-D4_harmonic_wavenumbers_cm⁻¹": "59 71 106 109 111 123 134 143 147 154 182 204 252 275 278 313 326 433 454 514 597 616 737 1571 1582 3727 3731 3784 3802 3807", "B3LYP-D4_atoms_Å": "Mo 0.000 0.000 0.000; Cl -0.047 -1.896 -1.546; Cl -2.441 0.015 0.355; Cl 2.469 0.116 0.124; O 0.032 1.673 1.490; O 0.156 -1.429 1.755; O -0.102 1.406 -1.461; H -0.514 -1.326 2.451; H 0.796 1.689 2.092; H -0.949 1.388 -1.932; H -0.755 1.725 2.059; H 1.014 -1.411 2.212", "its_clusters_with_outer_waters": [{"hydrogen_bonds_given_to_the_outer_waters": 5, "hydrogen_bonds_taken_from_them": 6, "ωB97M-V_charge_on_them_e": -0.06, "B3LYP-D4_bonds_to_the_centre_Å": {"Cl": [2.471, 2.486, 2.508], "OH": [2.055], "H₂O": [2.164, 2.212]}, "ωB97M-V_chemical_potential_less_that_with_no_outer_waters_kJ_per_mol": -37.1}], "the_first_cluster's_B3LYP-D4_atoms_Å": "Mo 0.000 0.000 0.000; Cl 0.134 -2.255 -1.002; Cl -2.502 -0.141 0.106; Cl 2.475 0.237 0.018; O -0.036 1.947 0.944; O -0.003 -0.832 2.050; O -0.122 0.918 -1.834; H -0.456 -0.248 2.714; H 0.437 2.723 0.529; H -0.514 0.344 -2.511; H -0.910 2.262 1.288; H 0.887 -1.057 2.423; O -2.651 2.051 -4.465; H -1.800 1.709 -4.853; H -3.147 2.448 -5.196; O -2.535 2.512 1.836; H -2.853 1.731 1.340; H -2.704 3.277 1.224; O 1.577 2.113 -3.503; H 1.359 3.057 -3.370; H 1.042 1.656 -2.795; O -2.851 4.416 -0.075; H -2.425 3.928 -0.827; H -2.295 5.199 0.063; O -1.653 3.069 -2.101; H -1.102 2.249 -1.917; H -2.126 2.851 -2.935; O -3.400 -0.214 -3.020; H -3.235 0.637 -3.485; H -3.148 -0.058 -2.088; O 0.502 4.595 -2.580; H -0.377 4.137 -2.479; H 0.310 5.496 -2.879; O 2.568 -1.394 2.722; H 2.916 -0.884 3.470; H 2.829 -0.883 1.926; O -1.332 0.777 3.795; H -0.729 1.215 4.416; H -1.718 1.504 3.267; O -1.061 -1.393 -3.907; H -1.944 -1.071 -3.603; H -0.645 -1.761 -3.101; O -0.295 0.951 -5.262; H -0.442 0.091 -4.807; H 0.399 1.401 -4.725; O 1.316 4.018 -0.038; H 1.049 4.316 -0.943; H 1.185 4.790 0.533"}], "run_times": ["a search by a learned potential (OrbMol-v2, with a cheap continuum), with single points and forces by B3LYP-D4 in C-PCM water in PySCF, 3 runs (15 atoms): 205 to 621 s each on 8 vCPUs (AMD EPYC, Intel Xeon).", "relaxation of the likeliest forms by B3LYP-D4 in C-PCM water, in PySCF, 4 runs (12 to 15 atoms): 537 to 996 s each on 8 vCPUs (AMD EPYC, Intel Xeon).", "a search by a learned potential (OrbMol-v2, with a cheap continuum), with single points by B3LYP-D4 in C-PCM water in PySCF (3 atoms): 18 s on 8 vCPUs (AMD EPYC).", "relaxation of the likeliest forms by B3LYP-D4 in C-PCM water, in PySCF (3 atoms): 17 s on 4 vCPUs (AMD EPYC).", "vibrations by B3LYP-D4 in C-PCM water, in PySCF, 2 runs (2 to 3 atoms): 5 to 7 s each on 4 vCPUs (AMD EPYC).", "def2-TZVPD single points in PySCF, in four functionals in SMD water, and in ωB97M-V also in C-PCM and a vacuum, 12 runs (2 to 12 atoms): 5 to 401 s each on 4 vCPUs (AMD EPYC, Intel Xeon).", "vibrations by B3LYP-D4 in C-PCM water, in PySCF, 3 runs (12 atoms): 145 to 205 s each on 16 vCPUs (AMD EPYC).", "a search of outer waters by a learned potential (OrbMol-v2, with a cheap continuum), 2 runs (48 atoms): 861 to 925 s each on 32 vCPUs (AMD EPYC).", "relaxation with outer waters by B3LYP-D4 in C-PCM water, in PySCF, 4 runs (48 atoms): 1,258 to 2,070 s each on 16 vCPUs (AMD EPYC).", "a search of outer waters by a learned potential (OrbMol-v2, with a cheap continuum), with a closed-shell stand-in for the centre, 2 runs (48 atoms): 948 to 1,774 s each on 32 vCPUs (AMD EPYC).", "vibrations with outer waters by B3LYP-D4 in C-PCM water, in PySCF, 6 runs (48 atoms): 1,441 to 2,681 s each on 32 vCPUs (AMD EPYC).", "def2-TZVPD single points in PySCF, in three functionals in SMD water, 2 runs (48 atoms): 1,204 to 1,531 s each on 16 vCPUs (AMD EPYC).", "a search by a learned potential (OrbMol-v2, with a cheap continuum and a closed-shell stand-in for the centre), with single points and forces by B3LYP-D4 in C-PCM water in PySCF (12 atoms): 244 s on 8 vCPUs (AMD EPYC).", "relaxation by B3LYP-D4 in C-PCM water, in PySCF (2 atoms): 17 s on 4 vCPUs (AMD EPYC)."]}